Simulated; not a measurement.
{"formula": "EuY4S5", "space_group": "R-3m", "property": "band gap", "method": {"name": "HSE06, without phonons or spin–orbit coupling", "program": "dft", "known_error": "In our tests HSE06 left no gap in two magnets that are measured to have one of about 1 eV or more."}, "notes": ["The calculation keeps the crystal's symmetry, so it could miss a gap that needs orbitals or charges to order, or atoms to pair.", "The remaining notes are on the crystal's structure and ground state.", "r²SCAN puts Eu's filled 4f levels too high, which narrows the gap of a compound of divalent Eu or closes it, and its volume can be 5% too small.", "r²SCAN can choose the wrong magnetic order in a metal."], "caution": "The crystal's structure or ground state is in some doubt; see the notes after the results.", "structure": {"cell": {"a": 3.944, "c": 48.455}, "sites": [["Eu", "3a", 0, 0, 0], ["Y", "6c", 0, 0, 0.1994], ["Y", "6c", 0, 0, 0.4024], ["S", "3b", 0, 0, 0.5], ["S", "6c", 0, 0, 0.1014], ["S", "6c", 0, 0, 0.2969]], "relaxed_in": "r²SCAN", "starting_structure": "a guess, made by putting other elements into another crystal's structure, and relaxing or resizing it with learned potentials"}, "values": {"band_gap_eV": 0.0}, "ground_state": {"method": "r²SCAN", "program": "dft", "energy_above_hull_meV_per_atom": 0, "band_gap_eV": 0.0, "magnetic_order": "antiferromagnetic", "kind_of_order_is_decided_in_this_method": false}, "notes_on_the_results": {"notes": ["The remaining notes are on the crystal's structure and ground state.", "The magnetic order is undecided, since the lowest states are too close to rank with confidence."]}, "run_times": {"this_property": ["HSE06 single point with band energies (20 atoms, 49 k-points, bands at 9 k-points, spin-polarised): 3.1 min on 16 vCPUs (Intel Xeon).", "HSE06 single point with band energies (20 atoms, 49 k-points, bands at 9 k-points, spin-polarised): 75 s on 32 vCPUs (AMD EPYC).", "PBEsol+U single point, 2 runs (20 atoms, 16 k-points, spin-polarised): 14 to 16 s each on 4 vCPUs (Intel Xeon).", "PBEsol+U search for the lowest filling of the orbitals (20 atoms, 16 k-points, spin-polarised, light settings): 32 s on 4 vCPUs (Intel Xeon).", "Together these used 94 vCPU-minutes."]}}